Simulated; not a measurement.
{"formula": "NaCu3O2", "space_group": "Ibam", "property": "spin–orbit splittings at the band edges", "method": {"name": "r²SCAN with spin–orbit coupling", "program": "dft", "known_error": "In our tests on 11 semiconductors with no atom heavier than tellurium, r²SCAN's split-off energies were typically 5% under the measured ones (in Carrier and Wei, arXiv:cond-mat/0403409), while its gaps are usually too narrow, and its spin splittings have had only one test against measurement (Sakano et al., arXiv:1205.3005)."}, "notes": ["The bands, and so the gap, were made self-consistent with spin–orbit coupling, with no atom moved.", "The crystal has an inversion, which with time reversal keeps every level twofold, so no band's spins are split.", "Coordinates of k are in the reciprocal axes of the conventional cell.", "The remaining notes are on the crystal's structure and ground state.", "r²SCAN binds monovalent Cu in oxides too weakly against divalent Cu and the metal, by about 0.1 eV for each Cu atom in our test against measurement. So it makes Cu₂O unstable against CuO and Cu, though the real one is stable.", "r²SCAN puts Cu's and Ag's filled d levels too high, so such a compound's gap is typically 0.8 to 1.5 eV too narrow, and can close."], "caution": "The crystal's structure or ground state is in some doubt; see the notes after the results.", "values": {"r²SCAN_gap_without_the_coupling_eV": 1.17, "r²SCAN_gap_with_the_coupling_eV": 1.14, "valence_top_at": "Γ", "conduction_bottom_at": "near k = (0, 0.17, 0)", "valence_spin_splitting_meV": 0, "valence_spin_splitting_coefficient_α_eV_Å": 0, "conduction_spin_splitting_meV": 0, "conduction_spin_splitting_coefficient_α_eV_Å": 0}, "structure": {"cell": {"a": 5.839, "b": 9.517, "c": 5.483}, "sites": [["Na", "4a", 0, 0, 0.25], ["Cu", "4d", 0.5, 0, 0], ["Cu", "8e", 0.25, 0.25, 0.25], ["O", "8j", 0.2436, 0.1194, 0]], "relaxed_in": "r²SCAN", "starting_structure": "a calculated one from the Materials Project"}, "ground_state": {"method": "r²SCAN", "program": "dft", "energy_above_hull_meV_per_atom": 61, "magnetic_order": "none"}, "notes_on_the_results": {"notes": ["Without the coupling, neither edge is a threefold level that lies clear of the other bands, so no split-off energy is given.", "The remaining notes are on the crystal's structure and ground state.", "Learned potentials relaxed some other structures of this formula and put them higher, and DFT didn't calculate them, so one may still be lower."]}, "run_times": {"this_property": ["r²SCAN+SOC single point with band energies (12 atoms, 72 k-points, with a search for the band edges over many further k-points): 8 s on 16 vCPUs (Intel Xeon)."]}}